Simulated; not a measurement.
{"formula": "BaIrIn", "space_group": "C2/m", "property": "plasma frequency and Fermi velocity", "method": {"name": "r²SCAN", "program": "The DFT code and BoltzTraP2 26.3.1", "known_error": "In our tests on 28 metals, its plasma frequencies missed the measured ones by 13% in the median and were mostly too high, most of all in the magnets Fe and FeSn, at 1.7 and 2.6 times the measured."}, "notes": ["BoltzTraP2 interpolated the bands from 7547 irreducible k-points. The sums over the Fermi surface are at 300 K, without spin–orbit coupling. The plasma frequency is Drude's, unscreened. All electrons are taken to have one mean free path λ, which isn't calculated. Correlations that make electrons heavier are left out."], "structure": {"cell": {"a": 13.327, "b": 4.493, "c": 5.924, "beta": 100.86}, "sites": [["Ba", "4i", 0.1212, 0, 0.3435], ["Ir", "4i", 0.2139, 0, 0.9225], ["In", "4i", 0.4107, 0, 0.1647]], "relaxed_in": "r²SCAN", "starting_structure": "a calculated one from the Alexandria database"}, "values": {"plasma_frequency_eV": 2.48, "rms_fermi_velocity_1e5_m_per_s": 3.42, "resistivity_times_mean_free_path_1e-16_ohm_m2": 31.3, "lowest_plasma_frequency_eV": 1.75, "highest_plasma_frequency_eV": 3.06, "resistivity_times_mean_free_path_along_best_axis_1e-16_ohm_m2": 20.2, "resistivity_times_mean_free_path_along_worst_axis_1e-16_ohm_m2": 60.0}, "ground_state": {"method": "r²SCAN", "program": "dft", "energy_above_hull_meV_per_atom": 83, "magnetic_order": "none"}, "notes_on_the_results": {"notes": ["The plasma frequency is 3.06 eV along b, 2.45 at 14° from [101] and 1.75 at 28° from c, with a root mean square of 2.48. On their own k-mesh, these sums have 0.58 states per eV and atom at the Fermi level.", "The resistivity times λ is 20.2 × 10⁻¹⁶ Ω m² along b, 33.8 at 17° from [101] and 60.0 at 25° from [10−1], with a harmonic mean of 31.3."]}, "run_times": {"this_property": ["r²SCAN single point with band energies, 11 runs (6 atoms, 270 k-points): from 8 s (bands at 148 k-points) to 40 s (bands at 2,516 k-points) on 16 vCPUs (AMD EPYC), summing to 3.5 min.", "BoltzTraP2, band interpolation and Boltzmann transport, 4 runs (6 atoms, 3 bands): from 4 s (148 irreducible k-points) to 40 s (2,482 irreducible k-points) on 4 vCPUs (AMD EPYC), summing to 54 s.", "BoltzTraP2, band interpolation and Boltzmann transport (6 atoms, 3 bands, 7,547 irreducible k-points): 2.4 min on 32 vCPUs (AMD EPYC).", "Together these used 2.3 vCPU-hours."]}}